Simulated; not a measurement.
{"formula": "KTmS2", "space_group": "R-3m", "property": "electronic permittivity and Born charges", "method": {"name": "HSE06 perturbation theory, with the ions held, on the structure from r²SCAN", "program": "our DFT code", "known_error": "In our tests of HSE06 on 19 crystals without moments, the electronic permittivity was typically 2% from the measured one, and at worst 35% too low, but no tested crystal had 4f in the core."}, "notes": ["The indices and the reflectance, at normal incidence, hold well below the gap and above the vibrations, and the polarisability is by Clausius and Mossotti's relation. A single permittivity is a mean over directions, and the single index and the reflectance follow from the mean electronic permittivity. The principal indices are listed lowest first, and the birefringence is their spread.", "Tensors have x along a and y in the plane of a and b, and a Born tensor is that of the atom at its site's listed position, with a row for each direction of the field.", "The structure's stability wasn't tested in HSE06.", "The remaining notes are on the crystal's structure and ground state.", "Tm is calculated as trivalent, with its 4f electrons held in the core, so their moment and levels are left out. Its PAW file is pslibrary's, regenerated with an added f projector that was set by agreement with VASP.", "Tm's empty 4f level may really lie below the conduction band, and narrow the gap.", "The gap in r²SCAN is usually too narrow, unless a real 4f level lies inside it."], "values": {"electronic_permittivity": 4.31, "refractive_index": 2.08, "principal_refractive_indices": [1.926, 2.147, 2.147], "birefringence": 0.22, "reflectance_below_the_gap": 0.122, "electronic_polarisability_Å3_per_formula_unit": 12.5, "electronic_permittivity_tensor": [[4.61, 0, 0], [0, 4.61, 0], [0, 0, 3.71]], "born_charges_e": [{"site": "K", "mean": 1.24, "tensor": [[1.01, 0, 0], [0, 1.01, 0], [0, 0, 1.71]]}, {"site": "Tm", "mean": 3.37, "tensor": [[4.12, 0, 0], [0, 4.12, 0], [0, 0, 1.87]]}, {"site": "S", "mean": -2.31, "tensor": [[-2.56, 0, 0], [0, -2.56, 0], [0, 0, -1.79]]}]}, "structure": {"cell": {"a": 3.977, "c": 21.913}, "sites": [["K", "3a", 0, 0, 0], ["Tm", "3b", 0, 0, 0.5], ["S", "6c", 0, 0, 0.2333]], "relaxed_in": "r²SCAN", "starting_structure": "a measured one from the Crystallography Open Database"}, "ground_state": {"method": "r²SCAN", "program": "our DFT code", "energy_above_hull_meV_per_atom": 0, "magnetic_order_without_4f_moments": "none"}, "run_times": {"this_property": ["Our DFT code, HSE06 single point (4 atoms, 32 k-points): 7 s on 16 vCPUs (AMD EPYC).", "Our DFT code, HSE06 DFPT permittivity and Born charges with their ground state (4 atoms, 32 k-points, 256-point k-mesh for the field's response in a reduced basis, 400-point k-mesh for the sum of the electric susceptibility, 3×3×3 k-mesh for the exact exchange in that response): 2.9 min on 32 vCPUs (AMD EPYC).", "Together these used 94 vCPU-minutes."]}}